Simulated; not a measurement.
{"material": "β-Al₀.₇₅Ga₁.₂₅O₃/β-Al₁.₂₅In₀.₅Ga₀.₂₅O₃ on β-Ga₂O₃(010)", "family": "junctions of β-Ga₂O₃'s alloys", "design": {"substrate": "beta-Ga2O3", "face": "010", "first": "beta-Al0.75Ga1.25O3", "second": "beta-Al1.25In0.5Ga0.25O3"}, "junction": "β-Al₀.₇₅Ga₁.₂₅O₃/β-Al₁.₂₅In₀.₅Ga₀.₂₅O₃ on β-Ga₂O₃(010)", "structure": "β-gallia", "substrate": "β-Ga₂O₃", "face": "(010)", "method": {"program": "dft", "version": "0.2.0 for most permittivities and relaxations of superlattices", "settings": "PAW at 520 eV. Each layer is relaxed in r²SCAN as a strained bulk crystal. Its band edges are those of a dielectric-dependent hybrid, which is PBE0 with its share of exact exchange set once to the inverse of the layer's electronic permittivity in r²SCAN. r²SCAN adds the shifts from a finer k-mesh and from spin–orbit coupling. The potentials at the atoms of an r²SCAN superlattice line up the two layers, whose middles are held while the interfaces relax, and the barriers are the mean of its two interfaces'."}, "check_against_measurements": {"summary": "The barrier for electrons was compared with 10 measured junctions of β-(Al,Ga)₂O₃ on β-Ga₂O₃ (Bhuiyan et al., 2020, 2021 and 2023; Wakabayashi et al., 2018), each a valence offset from photoemission plus measured gaps, with up to 52% Al, which was rounded to eighths. Its mean error was 0.07 eV in a value and 0.12 eV in a change between two junctions, but nine of the ten come from one laboratory and are uncertain by 0.15 to 0.2 eV, and four are on (100), which isn't offered here since its calculated value depends by up to 0.2 eV on where the alloy's cell is cut. The barrier for holes, on which the type of alignment rests, failed its check, and the face's effect, alloys with In or more Al, other substrates and the gaps are unchecked.", "properties": {"barrier for electrons": {"bar": "met", "least_change_taken_as_resolved": "0.2 eV"}}, "failed": {"barrier for holes": "an error in a change of 0.133 eV, against a bar of 0.06 and 0.125 for predicting no change"}}, "warnings": "An alloy is one small ordered cell, the interfaces are undoped, and the atoms don't vibrate. Whether a layer could be grown, or would relax its strain, separate or take another structure, is untested.", "definitions": "The barrier for electrons is the second layer's conduction edge less the first's, and that for holes is the first's valence edge less the second's. Of the four methods, the last is the result, and the only one that the check against measurements speaks of. The substrate only sets the lattice in the plane. Strain is positive under tension, against a lattice that in an alloy is interpolated linearly between calculated ones.", "barriers_from_the_first_layer_into_the_second_eV": {"r²SCAN": {"electrons": -0.317, "holes": 0.088}, "HSE06": {"electrons": -0.385, "holes": 0.08}, "dielectric-dependent hybrid": {"electrons": -0.356, "holes": 0.164}, "that hybrid with spin–orbit coupling": {"electrons": -0.356, "holes": 0.165}}, "calculated_alignment": "staggered (type II)", "layers": [{"material": "β-Al₀.₇₅Ga₁.₂₅O₃", "is_an_ordered_model_of_an_alloy": true, "strains_along_the_cell_vectors_in_the_plane_percent": [1.24, 1.39], "principal_strains_in_the_plane_percent": [1.22, 1.45], "strain_along_the_growth_percent": -1.25, "mean_bonds_A": {"Al–O": 1.943, "Ga–O": 1.996, "Ga–O in tetrahedra": 1.851}, "electronic_permittivity_r2scan": 3.47, "share_of_exact_exchange": 0.288, "orbitals_of_the_edges_r2scan": {"valence": {"O 2p": 0.985, "Ga 4p": 0.005}, "conduction": {"O 2s": 0.302, "O 2p": 0.054, "Al 3s": 0.13, "Ga 4s": 0.495, "Ga 4p": 0.018}}, "gap_eV": {"r²SCAN": 3.505, "HSE06": 4.651, "dielectric-dependent hybrid": 5.781, "that hybrid with spin–orbit coupling": 5.781}, "structure_before_relaxing_A": {"symbols": ["O", "O", "O", "O", "O", "O", "O", "O", "O", "O", "O", "O", "Al", "Al", "Al", "Ga", "Ga", "Ga", "Ga", "Ga"], "cell": [[5.809, 0.0, 0.0], [-2.925066, 11.899769, 0.0], [0.0, 0.0, 2.967325]], "positions": [[0.156354, 1.963462, 0.0], [2.764431, 2.05866, 0.0], [0.04208, 5.902285, 0.0], [2.841854, 5.997484, 0.0], [0.119503, 9.841109, 0.0], [2.72758, 9.936307, 0.0], [4.304387, 0.047599, 1.483662], [1.582036, 3.891225, 1.483662], [4.190113, 3.986423, 1.483662], [-1.306179, 7.913346, 1.483662], [1.301898, 8.008545, 1.483662], [-1.420453, 11.85217, 1.483662], [2.990452, 4.045922, 0.0], [-0.106518, 7.853848, 0.0], [1.356015, 1.903963, 1.483662], [1.527919, 9.995806, 1.483662], [4.354899, 1.070979, 0.0], [-1.470965, 10.82879, 0.0], [-0.008432, 4.878905, 1.483662], [2.892366, 7.020864, 1.483662]]}, "structure_after_relaxing_A": {"symbols": ["O", "O", "O", "O", "O", "O", "O", "O", "O", "O", "O", "O", "Al", "Al", "Al", "Ga", "Ga", "Ga", "Ga", "Ga"], "cell": [[5.809, 0.0, 0.0], [-2.925066, 11.899769, 0.0], [0.0, 0.0, 2.95376]], "positions": [[0.21836, 1.962715, 0.0], [2.754704, 2.111545, -0.0], [0.033759, 5.935364, -0.0], [2.833933, 5.91884, 0.0], [0.085036, 9.783703, 0.0], [2.744145, 9.946777, -0.0], [4.305986, 0.058262, 1.47688], [1.589529, 3.864084, 1.47688], [4.138182, 4.002829, 1.47688], [-1.268801, 7.844284, 1.47688], [1.271935, 7.977441, 1.47688], [-1.406892, 11.941722, 1.47688], [2.953981, 4.054633, -0.0], [-0.094406, 7.811038, 0.0], [1.396392, 1.922382, 1.47688], [1.501408, 10.006443, 1.47688], [4.375224, 1.144055, -0.0], [-1.46109, 10.853336, -0.0], [-0.026263, 4.848927, 1.47688], [2.89422, 7.009311, 1.47688]]}}, {"material": "β-Al₁.₂₅In₀.₅Ga₀.₂₅O₃", "is_an_ordered_model_of_an_alloy": true, "strains_along_the_cell_vectors_in_the_plane_percent": [0.22, -0.69], "principal_strains_in_the_plane_percent": [-1.27, 0.47], "strain_along_the_growth_percent": 0.75, "mean_bonds_A": {"In–O": 2.134, "Al–O": 1.972, "Al–O in tetrahedra": 1.783, "Ga–O in tetrahedra": 1.824}, "electronic_permittivity_r2scan": 3.33, "share_of_exact_exchange": 0.301, "orbitals_of_the_edges_r2scan": {"valence": {"O 2p": 0.969, "Al 3p": 0.019}, "conduction": {"O 2s": 0.273, "O 2p": 0.115, "In 5s": 0.261, "In 5p": 0.022, "Al 3s": 0.174, "Al 3p": 0.009, "Ga 4s": 0.144}}, "gap_eV": {"r²SCAN": 3.276, "HSE06": 4.346, "dielectric-dependent hybrid": 5.589, "that hybrid with spin–orbit coupling": 5.59}, "structure_before_relaxing_A": {"symbols": ["O", "O", "O", "O", "O", "O", "O", "O", "O", "O", "O", "O", "In", "In", "Al", "Al", "Al", "Al", "Al", "Ga"], "cell": [[5.809, 0.0, 0.0], [-2.925066, 11.899769, 0.0], [0.0, 0.0, 3.05942]], "positions": [[0.156354, 1.963462, 0.0], [2.764431, 2.05866, 0.0], [0.04208, 5.902285, 0.0], [2.841854, 5.997484, 0.0], [0.119503, 9.841109, 0.0], [2.72758, 9.936307, 0.0], [4.304387, 0.047599, 1.52971], [1.582036, 3.891225, 1.52971], [4.190113, 3.986423, 1.52971], [-1.306179, 7.913346, 1.52971], [1.301898, 8.008545, 1.52971], [-1.420453, 11.85217, 1.52971], [2.990452, 4.045922, 0.0], [-0.106518, 7.853848, 0.0], [1.356015, 1.903963, 1.52971], [1.527919, 9.995806, 1.52971], [4.354899, 1.070979, 0.0], [-1.470965, 10.82879, 0.0], [-0.008432, 4.878905, 1.52971], [2.892366, 7.020864, 1.52971]]}, "structure_after_relaxing_A": {"symbols": ["O", "O", "O", "O", "O", "O", "O", "O", "O", "O", "O", "O", "In", "In", "Al", "Al", "Al", "Al", "Al", "Ga"], "cell": [[5.809, 0.0, 0.0], [-2.925066, 11.899769, 0.0], [0.0, 0.0, 3.074886]], "positions": [[0.1511, 1.742636, 0.0], [2.724637, 1.835221, 0.0], [0.077557, 5.701297, 0.0], [2.804327, 6.116654, 0.0], [0.156726, 10.068275, 0.0], [2.720394, 10.160641, 0.0], [4.319425, 0.119323, 1.537443], [1.414501, 3.685372, 1.537443], [4.323824, 3.931328, 1.537443], [-1.394693, 8.044784, 1.537443], [1.43553, 8.239905, 1.537443], [-1.445135, 11.78812, 1.537443], [2.93513, 3.978178, 0.0], [-0.026764, 7.884474, 0.0], [1.288566, 1.720147, 1.537443], [1.572087, 10.191712, 1.537443], [4.338347, 0.999544, 0.0], [-1.460451, 10.894951, 0.0], [0.015272, 4.7797, 1.537443], [2.88896, 7.11543, 1.537443]]}}], "superlattice": {"thicknesses_A": {"β-Al₀.₇₅Ga₁.₂₅O₃": 10.3, "β-Al₁.₂₅In₀.₅Ga₀.₂₅O₃": 10.8}, "atoms_held": [2, 5, 9, 12, 16, 19, 22, 25, 29, 32, 36, 39, 44, 47, 50, 53, 58, 61, 64, 67, 71, 74, 78, 81, 85, 88, 93, 96, 100, 103, 107, 110, 113, 116, 121, 124, 127, 130, 135, 138], "structure_before_relaxing_A": {"symbols": ["O", "O", "O", "O", "O", "O", "O", "O", "O", "O", "O", "O", "O", "O", "O", "O", "O", "O", "O", "O", "O", "O", "O", "O", "O", "O", "O", "O", "O", "O", "O", "O", "O", "O", "O", "O", "O", "O", "O", "O", "O", "O", "Al", "Al", "Al", "Al", "Al", "Al", "Al", "Al", "Al", "Al", "Ga", "Ga", "Ga", "Ga", "Ga", "Ga", "Ga", "Ga", "Ga", "Ga", "Ga", "Ga", "Ga", "Ga", "Ga", "Ga", "Ga", "Ga", "O", "O", "O", "O", "O", "O", "O", "O", "O", "O", "O", "O", "O", "O", "O", "O", "O", "O", "O", "O", "O", "O", "O", "O", "O", "O", "O", "O", "O", "O", "O", "O", "O", "O", "O", "O", "O", "O", "O", "O", "O", "O", "In", "In", "In", "In", "In", "In", "In", "Al", "Al", "Al", "Al", "Al", "Al", "Al", "Al", "Al", "Al", "Al", "Al", "Al", "Al", "Al", "Al", "Al", "Al", "Ga", "Ga", "Ga"], "cell": [[5.809, 0.0, 0.0], [-2.925066, 11.899769, 0.0], [0.0, 0.0, 21.100261]], "positions": [[0.21836, 1.962715, 0.0], [0.21836, 1.962715, 2.95376], [0.21836, 1.962715, 5.90752], [0.21836, 1.962715, 8.86128], [2.754704, 2.111545, 2.95376], [2.754704, 2.111545, 5.90752], [2.754704, 2.111545, 8.86128], [0.033759, 5.935364, 0.0], [0.033759, 5.935364, 2.95376], [0.033759, 5.935364, 5.90752], [0.033759, 5.935364, 8.86128], [2.833933, 5.91884, 2.95376], [2.833933, 5.91884, 5.90752], [2.833933, 5.91884, 8.86128], [0.085036, 9.783703, 0.0], [0.085036, 9.783703, 2.95376], [0.085036, 9.783703, 5.90752], [0.085036, 9.783703, 8.86128], [2.744145, 9.946777, 2.95376], [2.744145, 9.946777, 5.90752], [2.744145, 9.946777, 8.86128], [4.305986, 0.058262, 1.47688], [4.305986, 0.058262, 4.43064], [4.305986, 0.058262, 7.3844], [1.589529, 3.864084, 1.47688], [1.589529, 3.864084, 4.43064], [1.589529, 3.864084, 7.3844], [1.589529, 3.864084, 10.33816], [4.138182, 4.002829, 1.47688], [4.138182, 4.002829, 4.43064], [4.138182, 4.002829, 7.3844], [-1.268801, 7.844284, 1.47688], [-1.268801, 7.844284, 4.43064], [-1.268801, 7.844284, 7.3844], [-1.268801, 7.844284, 10.33816], [1.271935, 7.977441, 1.47688], [1.271935, 7.977441, 4.43064], [1.271935, 7.977441, 7.3844], [1.518174, 0.041953, 1.47688], [1.518174, 0.041953, 4.43064], [1.518174, 0.041953, 7.3844], [1.518174, 0.041953, 10.33816], [2.953981, 4.054633, 0.0], [2.953981, 4.054633, 2.95376], [2.953981, 4.054633, 5.90752], [2.953981, 4.054633, 8.86128], [-0.094406, 7.811038, 2.95376], [-0.094406, 7.811038, 5.90752], [-0.094406, 7.811038, 8.86128], [1.396392, 1.922382, 1.47688], [1.396392, 1.922382, 4.43064], [1.396392, 1.922382, 7.3844], [1.501408, 10.006443, 1.47688], [1.501408, 10.006443, 4.43064], [1.501408, 10.006443, 7.3844], [1.501408, 10.006443, 10.33816], [4.375224, 1.144055, 0.0], [4.375224, 1.144055, 2.95376], [4.375224, 1.144055, 5.90752], [4.375224, 1.144055, 8.86128], [-1.46109, 10.853336, 2.95376], [-1.46109, 10.853336, 5.90752], [-1.46109, 10.853336, 8.86128], [-0.026263, 4.848927, 1.47688], [-0.026263, 4.848927, 4.43064], [-0.026263, 4.848927, 7.3844], [2.89422, 7.009311, 1.47688], [2.89422, 7.009311, 4.43064], [2.89422, 7.009311, 7.3844], [2.89422, 7.009311, 10.33816], [0.1511, 1.742636, 11.875603], [0.1511, 1.742636, 14.950489], [0.1511, 1.742636, 18.025375], [2.724637, 1.835221, 11.875603], [2.724637, 1.835221, 14.950489], [2.724637, 1.835221, 18.025375], [2.724637, 1.835221, 0.0], [0.077557, 5.701297, 11.875603], [0.077557, 5.701297, 14.950489], [0.077557, 5.701297, 18.025375], [2.804327, 6.116654, 11.875603], [2.804327, 6.116654, 14.950489], [2.804327, 6.116654, 18.025375], [2.804327, 6.116654, 0.0], [0.156726, 10.068275, 11.875603], [0.156726, 10.068275, 14.950489], [0.156726, 10.068275, 18.025375], [2.720394, 10.160641, 11.875603], [2.720394, 10.160641, 14.950489], [2.720394, 10.160641, 18.025375], [2.720394, 10.160641, 0.0], [4.319425, 0.119323, 10.33816], [4.319425, 0.119323, 13.413046], [4.319425, 0.119323, 16.487932], [4.319425, 0.119323, 19.562818], [1.414501, 3.685372, 13.413046], [1.414501, 3.685372, 16.487932], [1.414501, 3.685372, 19.562818], [4.323824, 3.931328, 10.33816], [4.323824, 3.931328, 13.413046], [4.323824, 3.931328, 16.487932], [4.323824, 3.931328, 19.562818], [-1.394693, 8.044784, 13.413046], [-1.394693, 8.044784, 16.487932], [-1.394693, 8.044784, 19.562818], [1.43553, 8.239905, 10.33816], [1.43553, 8.239905, 13.413046], [1.43553, 8.239905, 16.487932], [1.43553, 8.239905, 19.562818], [-1.445135, 11.78812, 13.413046], [-1.445135, 11.78812, 16.487932], [-1.445135, 11.78812, 19.562818], [2.93513, 3.978178, 11.875603], [2.93513, 3.978178, 14.950489], [2.93513, 3.978178, 18.025375], [-0.026764, 7.884474, 11.875603], [-0.026764, 7.884474, 14.950489], [-0.026764, 7.884474, 18.025375], [-0.026764, 7.884474, 0.0], [1.288566, 1.720147, 10.33816], [1.288566, 1.720147, 13.413046], [1.288566, 1.720147, 16.487932], [1.288566, 1.720147, 19.562818], [1.572087, 10.191712, 13.413046], [1.572087, 10.191712, 16.487932], [1.572087, 10.191712, 19.562818], [4.338347, 0.999544, 11.875603], [4.338347, 0.999544, 14.950489], [4.338347, 0.999544, 18.025375], [-1.460451, 10.894951, 11.875603], [-1.460451, 10.894951, 14.950489], [-1.460451, 10.894951, 18.025375], [-1.460451, 10.894951, 0.0], [0.015272, 4.7797, 10.33816], [0.015272, 4.7797, 13.413046], [0.015272, 4.7797, 16.487932], [0.015272, 4.7797, 19.562818], [2.88896, 7.11543, 13.413046], [2.88896, 7.11543, 16.487932], [2.88896, 7.11543, 19.562818]]}, "structure_after_relaxing_A": {"symbols": ["O", "O", "O", "O", "O", "O", "O", "O", "O", "O", "O", "O", "O", "O", "O", "O", "O", "O", "O", "O", "O", "O", "O", "O", "O", "O", "O", "O", "O", "O", "O", "O", "O", "O", "O", "O", "O", "O", "O", "O", "O", "O", "Al", "Al", "Al", "Al", "Al", "Al", "Al", "Al", "Al", "Al", "Ga", "Ga", "Ga", "Ga", "Ga", "Ga", "Ga", "Ga", "Ga", "Ga", "Ga", "Ga", "Ga", "Ga", "Ga", "Ga", "Ga", "Ga", "O", "O", "O", "O", "O", "O", "O", "O", "O", "O", "O", "O", "O", "O", "O", "O", "O", "O", "O", "O", "O", "O", "O", "O", "O", "O", "O", "O", "O", "O", "O", "O", "O", "O", "O", "O", "O", "O", "O", "O", "O", "O", "In", "In", "In", "In", "In", "In", "In", "Al", "Al", "Al", "Al", "Al", "Al", "Al", "Al", "Al", "Al", "Al", "Al", "Al", "Al", "Al", "Al", "Al", "Al", "Ga", "Ga", "Ga"], "cell": [[5.809, 0.0, 0.0], [-2.925066, 11.899769, 0.0], [0.0, 0.0, 21.100261]], "positions": [[0.224625, 1.881959, -0.054548], [0.230723, 1.948353, 2.933157], [0.21836, 1.962715, 5.90752], [0.234134, 1.885618, 8.880519], [2.752326, 2.094046, 2.953399], [2.754704, 2.111545, 5.90752], [2.753319, 2.08841, 8.864459], [0.05208, 5.753664, -0.115531], [0.034015, 5.919444, 2.919697], [0.033759, 5.935364, 5.90752], [0.057914, 5.930982, 8.940276], [2.802117, 5.874761, 2.981918], [2.833933, 5.91884, 5.90752], [2.814177, 5.895178, 8.856001], [0.124053, 10.027173, -0.087528], [0.09564, 9.803765, 2.949458], [0.085036, 9.783703, 5.90752], [0.098346, 9.819037, 8.849631], [2.74058, 10.013023, 2.941919], [2.744145, 9.946777, 5.90752], [2.728438, 10.013628, 8.891335], [4.3059, 0.100506, 1.45181], [4.305986, 0.058262, 4.43064], [4.303108, 0.074065, 7.39514], [1.588357, 3.824296, 1.459025], [1.589529, 3.864084, 4.43064], [1.585724, 3.858704, 7.380915], [1.488633, 3.805632, 10.252686], [4.115861, 3.988135, 1.4962], [4.138182, 4.002829, 4.43064], [4.148333, 4.011867, 7.351681], [-1.379706, 7.877811, 1.671024], [-1.268801, 7.844284, 4.43064], [-1.266239, 7.828496, 7.357236], [-1.334831, 7.928089, 10.147022], [1.343904, 8.034905, 1.594806], [1.271935, 7.977441, 4.43064], [1.275878, 7.975606, 7.371749], [1.514632, 0.001118, 1.392802], [1.518174, 0.041953, 4.43064], [1.524219, 0.028778, 7.394383], [1.498217, -0.034055, 10.437905], [2.939562, 3.994826, 0.029459], [2.945376, 4.021895, 2.972286], [2.953981, 4.054633, 5.90752], [2.955169, 4.017013, 8.799976], [-0.084799, 7.83119, 3.0105], [-0.094406, 7.811038, 5.90752], [-0.068647, 7.847887, 8.791635], [1.393808, 1.871653, 1.437943], [1.396392, 1.922382, 4.43064], [1.392895, 1.897377, 7.393816], [1.561099, 10.086623, 1.424612], [1.501408, 10.006443, 4.43064], [1.503123, 10.040133, 7.399439], [1.544822, 10.103651, 10.415899], [4.364025, 1.114325, -0.077446], [4.382031, 1.143152, 2.94948], [4.375224, 1.144055, 5.90752], [4.369549, 1.133225, 8.896542], [-1.44207, 10.872541, 2.926116], [-1.46109, 10.853336, 5.90752], [-1.451197, 10.86268, 8.897071], [-0.033553, 4.791088, 1.456077], [-0.026263, 4.848927, 4.43064], [-0.021759, 4.873471, 7.412888], [2.865075, 6.950092, 1.514107], [2.89422, 7.009311, 4.43064], [2.895269, 7.000847, 7.380274], [2.888875, 7.05606, 10.273469], [0.153468, 1.826356, 11.896191], [0.1511, 1.742636, 14.950489], [0.148402, 1.806794, 18.022672], [2.739945, 1.900411, 11.874756], [2.724637, 1.835221, 14.950489], [2.733866, 1.865453, 18.027265], [2.746017, 2.067315, -0.035876], [0.040416, 5.656499, 11.896078], [0.077557, 5.701297, 14.950489], [0.014179, 5.650739, 18.03548], [2.825042, 6.157369, 11.877233], [2.804327, 6.116654, 14.950489], [2.758526, 6.105993, 18.003498], [2.814865, 5.919949, -0.029801], [0.12766, 10.016694, 11.92008], [0.156726, 10.068275, 14.950489], [0.15522, 10.045062, 18.023236], [2.757802, 10.092557, 11.955795], [2.720394, 10.160641, 14.950489], [2.730829, 10.152213, 18.002351], [2.765395, 10.10734, -0.115169], [4.309742, 0.119086, 10.425369], [4.320857, 0.11372, 13.414736], [4.319425, 0.119323, 16.487932], [4.323233, 0.094711, 19.492976], [1.437683, 3.70071, 13.408456], [1.414501, 3.685372, 16.487932], [1.485374, 3.761598, 19.645382], [4.255152, 4.003793, 10.147254], [4.319822, 3.90658, 13.399623], [4.323824, 3.931328, 16.487932], [4.211444, 3.96132, 19.754833], [-1.386781, 8.03703, 13.397937], [-1.394693, 8.044784, 16.487932], [-1.452703, 7.990298, 19.559944], [1.334144, 8.067604, 10.217033], [1.403941, 8.223291, 13.393622], [1.43553, 8.239905, 16.487932], [1.412678, 8.189535, 19.574669], [-1.438688, 11.819259, 13.429472], [-1.445135, 11.78812, 16.487932], [-1.425313, 11.854606, 19.519485], [2.973945, 4.047738, 11.816532], [2.93513, 3.978178, 14.950489], [2.958382, 4.00571, 18.068532], [-0.077465, 7.818618, 11.810073], [-0.026764, 7.884474, 14.950489], [-0.044822, 7.839573, 18.045501], [-0.111795, 7.860192, 0.029633], [1.350247, 1.831042, 10.397344], [1.302871, 1.761457, 13.431027], [1.288566, 1.720147, 16.487932], [1.347192, 1.808714, 19.526947], [1.553514, 10.165071, 13.442653], [1.572087, 10.191712, 16.487932], [1.563146, 10.148335, 19.502332], [4.350828, 1.053367, 11.92036], [4.338347, 0.999544, 14.950489], [4.349445, 1.026581, 18.000394], [-1.457123, 10.897523, 11.924845], [-1.460451, 10.894951, 14.950489], [-1.452947, 10.890437, 18.016929], [-1.455389, 10.922659, -0.084232], [-0.000911, 4.816534, 10.320716], [0.014557, 4.759344, 13.428039], [0.015272, 4.7797, 16.487932], [-0.0257, 4.724774, 19.570811], [2.878521, 7.134477, 13.420215], [2.88896, 7.11543, 16.487932], [2.843902, 7.021394, 19.593051]]}}, "run_times": ["r²SCAN relaxation of a strained layer in the DFT code (20 atoms): 41 s on 16 vCPUs (AMD EPYC).", "r²SCAN bands and permittivity of a strained layer in the DFT code (20 atoms): 255 s on 16 vCPUs (AMD EPYC).", "r²SCAN, HSE06, dielectric-dependent hybrid and spin–orbit levels of a strained layer in the DFT code (20 atoms): 111 s on 16 vCPUs (Intel Xeon).", "r²SCAN relaxation of a strained layer in the DFT code (20 atoms): 27 s on 16 vCPUs (AMD EPYC).", "r²SCAN bands and permittivity of a strained layer in the DFT code (20 atoms): 106 s on 16 vCPUs (AMD EPYC).", "r²SCAN, HSE06, dielectric-dependent hybrid and spin–orbit levels of a strained layer in the DFT code (20 atoms): 103 s on 16 vCPUs (AMD EPYC).", "r²SCAN relaxation of the superlattice (140 atoms): 170 s on 16 vCPUs (Intel Xeon)."]}